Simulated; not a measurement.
{"formula": "ScAlSi", "space_group": "P-62m", "property": "Bader charges", "method": {"name": "r²SCAN, with Bader's analysis of the density", "program": "our DFT code", "known_error": "In our tests on over 100 crystals, our DFT code's and VASP's mean charges of an element differed by 0.01 e in the median, and by about 0.3 e at most, in perchlorates, where our DFT code's match a calculation with all the electrons."}, "notes": ["Sites are numbered by element in the order of the structure's list, and are given only where an element's atoms differ by 0.05 e or more.", "A Bader charge is not an oxidation state: in a salt it's usually smaller, and in an alloy it also counts how the atoms share the space.", "Our own script averages the atoms' charges, and gives any maximum of the density on a bond between two like atoms of a non-metal or metalloid to those atoms.", "Electrons between the atoms, as in an electride, count as an atom's unless the density has a maximum there."], "caution": "The crystal's structure or ground state is in some doubt; see the notes after the results.", "values": {"mean_charges_e": {"Sc": 1.42, "Al": 1.27, "Si": -2.69}, "charges_of_unlike_sites_e": {"Si1": -2.89, "Si2": -2.6}, "mean_basin_volumes_Å3": {"Sc": 11.6, "Al": 10.4, "Si": 29.2}}, "structure": {"cell": {"a": 6.78, "c": 3.857}, "sites": [["Sc", "3f", 0.3898, 0, 0], ["Al", "3g", 0.7405, 0, 0.5], ["Si", "1a", 0, 0, 0], ["Si", "2d", "1/3", "2/3", 0.5]], "relaxed_in": "r²SCAN", "starting_structure": "a calculated one from the Open Quantum Materials Database"}, "ground_state": {"method": "r²SCAN", "program": "our DFT code", "energy_above_hull_meV_per_atom": 54, "magnetic_order": "none"}, "notes_on_the_results": {"notes": ["The remaining notes are on the crystal's structure and ground state.", "Another structure of this formula, one built by analogy with a form of ScAlGe, in space group Cmcm, lies 43 meV per atom below the crystal."]}, "run_times": {"this_property": ["Our DFT code, r²SCAN single point with Bader charges (9 atoms, 832 k-points): 39 s on 4 vCPUs (Intel Xeon)."]}}